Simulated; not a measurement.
{"compound": "La(C13H23)3", "formula": "C39H69La", "g_per_mol": 676.9, "ligands_with_charges_guessed_from_their_bond_lengths": {"C13H23": "C=C(C=C([CH2-])C(C)(C)C)C(C)(C)C, bound by 5 C"}, "crystal": "The start is a measured structure (at 100 K, Raeder et al., 2018, doi:10.1039/c8dt03123a; COD 7047466). As it's used here, it's in P-1 and is made of molecules, with 2 C39H69La in a primitive cell.", "method": "Plane-wave PAW DFT in VASP 6.6.1, at 520 eV, without spin–orbit coupling. rev-vdW-DF2 relaxed the crystal, with its cell and in its starting symmetry unless a mode at Γ proved clearly unstable, and the free molecule. r²SCAN-D4, r²SCAN+rVV10 and, in all but the dearest crystals, PBE0-D4 are single points on those structures. The compound is taken to stay this crystal and to evaporate whole: melting, other crystal forms, the loss of a ligand and decomposition weren't calculated, so a value doesn't show that it can be sublimed. Each molecule is in a cube that keeps it over 9 Å from its images, with a dipole correction. The crystal's k-mesh is 2×2×1 for its energies, in a primitive cell of 10.4×10.5×19.9 Å, and repeats over at least 10.5 Å for its relaxation. PBE0's exact exchange is cut off at 7 Å in both phases. No larger or smaller molecule was tried in the vapour. Its vibrations weren't calculated, so it has no vapour pressure, and the crystal's stability is untested.", "known_errors": ["In a check against measurements, rev-vdW-DF2 met our marks for enthalpies and temperatures, but missed our mark for changes between like compounds. They're mostly halides, carbonyls, cyclopentadienyls and β-diketonates, with no amide or alkoxide. Some vibrations, single points and gases' shapes were redone after its first scores.", "On 69 measured crystals the enthalpy's mean error was 13% in rev-vdW-DF2, 13% in r²SCAN-D4, 19% in r²SCAN+rVV10 and 11% in PBE0-D4, with biases of +8%, +3%, +17% and +3%. Part of that is the measurements', as two of one compound differ by 13% on average, in the 39 that have several. In rev-vdW-DF2 the change between 92 like pairs was off by 14 kJ/mol (81% of its mean size), with the right sign in 40 of the 53 changes of 10 kJ/mol or more.", "On 29, the kelvins at which a measured pressure is reached were off by 8%, 12%, 8% and 12%, in that order of methods, and the pressures by a mean 1.0, 1.6, 1.0 and 1.7 powers of ten. For the 16 metal-organics, hypothetical packings included, log10 of the calculated pressure over the measured one averaged +1.2, +1.9, +0.1 and +2.4, and 9 M(acac)3's entropies of sublimation were 12 to 20% too high, which r²SCAN+rVV10's high enthalpies offset.", "Hypothetical packings were off by 24% in 25 enthalpies and 15% in 6 temperatures, in rev-vdW-DF2. The worst temperature, ZrBr4's, was off by -44%.", "A second DFT program, our DFT code, repeated 44 early crystals' static energies on the same structures. It differed by a mean 1.5% in r²SCAN+rVV10, but was always lower in rev-vdW-DF2: by 4 to 7% for compounds with carbon, and by up to 18% for halides.", "In small crystals, 680 eV (six tested) or finer grids (five) moved the static energies by 0.6% at most. Another 3 Å on the least vacuum and the mesh's least repeat (eleven) moved them by up to 0.3%, or 2% in SbI3. A larger cell for the vibrations moved six crystals' entropies by up to 1.6%, and their lowest optical modes by up to 7%, but in 39 whose first cell had forces of over 0.04 eV/Å it moved the entropy by up to 6%, and in 17 of those a low mode by 10 to 58%. ", "For a random 30 early molecules of over 35 atoms, a longer search of the gas's shapes, from another seed, gained at most 0.6 kJ/mol (0.3% of the static energy). "], "spin": {"net_unpaired_electrons": "0", "about": "No other spin of the crystal's own molecule was calculated."}, "sublimation": [{"change": "La(C13H23)3, crystal → La(C13H23)3, gas", "static_energy_kJ_per_mol": {"rev-vdW-DF2": 172.9, "r²SCAN-D4": 145.1, "r²SCAN+rVV10": 176.5, "PBE0-D4": 136.0, "range": "40.5 kJ/mol, 26% of their mean size"}, "enthalpy_at_298_K_kJ_per_mol_guessed_as_2RT_less": {"rev-vdW-DF2": 168.0, "r²SCAN-D4": 140.2, "r²SCAN+rVV10": 171.5, "PBE0-D4": 131.0, "range": "40.5 kJ/mol, 27% of their mean size"}}], "parts_of_the_first_static_energy_kJ_per_mol": {"parting_the_rigid_molecules_in_rev-vdW-DF2": 177.6, "their_relaxing_in_the_gas_in_rev-vdW-DF2": -4.7, "the_D4_term_of_r²SCAN-D4": 111.5, "the_D4_term_of_PBE0-D4": 167.6}, "in_rev-vdW-DF2": {"mean_bonds_Å": {"measured": {"La–C": 2.882}, "relaxed_crystal": {"La–C": 2.887}, "gas": {"La–C": 2.887}}, "crystal": {"density_g_per_cm3": 1.21, "short_contacts_between_molecules_Å": {"H···H": 2.22, "C···H": 2.82, "C···C": 3.64}, "space_group": "P-1", "hall_symbol": "-P 1", "cell_Å_and_degrees": [10.359, 10.514, 19.895, 78.249, 87.437, 61.335], "fractional_sites": "La 0.7572 0.6067 0.7502; C 0.6445 0.4327 0.5795; C 0.7971 0.1645 0.6345; C 0.5564 0.3187 0.6800; C 0.6509 0.2741 0.9036; C 0.8578 0.2791 0.9591; C 0.9045 0.0657 0.9052; C 0.4104 0.8955 0.5706; C 0.2061 0.0170 0.6475; C 0.4078 0.0825 0.6308; C 0.3362 0.9493 0.9028; C 0.6007 0.8081 0.9492; C 0.5154 0.0321 0.8549; C 0.1535 0.5004 0.6030; C 0.0869 0.7669 0.5705; C 0.9225 0.6798 0.5307; C 0.1836 0.6948 0.8428; C 0.2495 0.4420 0.8279; C 0.0718 0.5514 0.9148; C 0.6943 0.3204 0.6487; C 0.8139 0.2354 0.8982; C 0.3732 0.9534 0.6381; C 0.4980 0.8940 0.8835; C 0.0231 0.6592 0.5911; C 0.1220 0.5870 0.8425; C 0.8876 0.3898 0.6671; C 0.9720 0.3258 0.8276; C 0.4669 0.6898 0.7000; C 0.5634 0.6473 0.8577; C 0.7911 0.8112 0.6454; C 0.8606 0.7754 0.8054; C 0.7597 0.3316 0.7690; C 0.4914 0.8657 0.7598; C 0.0173 0.6266 0.7214; C 0.7859 0.3502 0.6971; C 0.8512 0.3028 0.8280; C 0.4497 0.8275 0.7023; C 0.5210 0.7948 0.8312; C 0.9371 0.7021 0.6560; C 0.9916 0.6678 0.7871; H 0.5813 0.4054 0.5472; H 0.7383 0.4300 0.5505; H 0.5743 0.5468 0.5867; H 0.8376 0.0800 0.6828; H 0.8936 0.1612 0.6077; H 0.7375 0.1334 0.6022; H 0.4809 0.4233 0.6958; H 0.5843 0.2266 0.7247; H 0.4962 0.3030 0.6410; H 0.6124 0.2370 0.8648; H 0.5768 0.3932 0.8997; H 0.6388 0.2159 0.9542; H 0.8221 0.2357 0.0072; H 0.8061 0.4005 0.9525; H 0.9779 0.2334 0.9662; H 0.8755 0.0313 0.8619; H 0.8821 0.0085 0.9536; H 0.0235 0.0293 0.9055; H 0.3644 0.8223 0.5660; H 0.5305 0.8344 0.5661; H 0.3631 0.9896 0.5262; H 0.1426 0.1078 0.6036; H 0.1760 0.0622 0.6946; H 0.1723 0.9314 0.6513; H 0.3522 0.1629 0.5826; H 0.5264 0.0464 0.6285; H 0.3658 0.1432 0.6728; H 0.3170 0.8553 0.9249; H 0.2597 0.0148 0.8570; H 0.3094 0.0205 0.9408; H 0.7174 0.7534 0.9370; H 0.5766 0.7228 0.9796; H 0.5860 0.8852 0.9826; H 0.4981 0.0929 0.8964; H 0.4327 0.1095 0.8129; H 0.6258 0.0042 0.8367; H 0.2055 0.4799 0.5539; H 0.1199 0.4154 0.6214; H 0.2397 0.4836 0.6394; H 0.1615 0.7528 0.6125; H 0.9984 0.8832 0.5596; H 0.1501 0.7447 0.5242; H 0.9896 0.6386 0.4876; H 0.8433 0.7971 0.5111; H 0.8601 0.6191 0.5453; H 0.2797 0.6432 0.8801; H 0.0996 0.7981 0.8570; H 0.2200 0.7238 0.7918; H 0.3328 0.3902 0.8714; H 0.3053 0.4613 0.7816; H 0.2139 0.3613 0.8222; H 0.0155 0.4850 0.9156; H 0.9967 0.6519 0.9337; H 0.1685 0.4879 0.9518; H 0.9785 0.3838 0.6957; H 0.9002 0.4008 0.6119; H 0.0271 0.3410 0.7810; H 0.0367 0.2988 0.8749; H 0.4286 0.6719 0.6545; H 0.4887 0.6031 0.7457; H 0.5500 0.5765 0.8286; H 0.5839 0.6024 0.9128; H 0.7388 0.8617 0.5937; H 0.7301 0.8739 0.6841; H 0.8519 0.8001 0.8565; H 0.7718 0.8595 0.7683; H 0.6651 0.3146 0.7810; H 0.4760 0.9777 0.7495; H 0.1257 0.5340 0.7186"}, "gas": {"La(C13H23)3": {"search": "The learned potential OrbMol-v2 relaxed 40 shaken starts, with any groups turned, and no other isomer tried. DFT relaxed the shape that it has in the crystal's start, and the potential's lowest. They ended within 0.3 kJ/mol.", "ligand_atoms_at_bonding_distance": "La has 15 C", "dipole_D": 0.04, "structure_Å": "La 0.000 0.000 0.000; C 3.669 2.697 -0.669; C 2.614 4.013 -2.525; C 1.900 4.381 -0.171; C -2.521 4.014 -0.603; C -3.862 2.072 -1.405; C -2.699 3.572 -3.045; C 3.540 0.003 2.942; C 2.161 0.713 4.913; C 1.986 -1.609 4.038; C -3.152 0.272 4.394; C -3.991 -0.622 2.206; C -2.435 -1.976 3.605; C 2.746 -2.222 -3.219; C 3.195 -4.064 -1.609; C 4.088 -1.763 -1.169; C -2.118 -4.505 -2.128; C -1.675 -2.589 -3.651; C -3.443 -2.388 -1.905; C 2.347 3.305 -1.177; C -2.584 2.895 -1.659; C 2.163 -0.137 3.621; C -2.767 -0.547 3.139; C 2.886 -2.553 -1.721; C -2.045 -2.963 -2.203; C 1.724 1.033 -2.023; C -1.448 0.770 -2.333; C 1.286 1.563 2.008; C -1.886 1.300 1.698; C 1.748 -2.201 0.479; C -1.424 -2.464 0.169; C -0.094 2.549 -1.203; C -0.253 -0.249 2.797; C 0.347 -2.300 -1.595; C 1.275 2.221 -1.479; C -1.312 2.006 -1.732; C 1.011 0.428 2.746; C -1.576 0.213 2.493; C 1.594 -2.327 -0.888; C -0.992 -2.541 -1.140; H 4.368 3.506 -0.402; H 4.167 2.083 -1.432; H 3.508 2.070 0.220; H 1.688 4.459 -2.922; H 2.999 3.304 -3.273; H 3.355 4.819 -2.391; H 1.607 3.959 0.801; H 1.064 4.987 -0.553; H 2.739 5.072 0.005; H -1.738 4.754 -0.827; H -2.356 3.630 0.414; H -3.480 4.556 -0.603; H -4.722 2.752 -1.290; H -3.775 1.465 -0.492; H -4.097 1.397 -2.240; H -1.800 4.169 -3.263; H -3.574 4.244 -3.068; H -2.813 2.821 -3.841; H 3.838 1.053 2.814; H 3.550 -0.476 1.951; H 4.310 -0.475 3.568; H 2.944 0.357 5.603; H 1.189 0.640 5.426; H 2.349 1.773 4.687; H 2.869 -1.923 4.615; H 1.894 -2.286 3.176; H 1.112 -1.755 4.690; H -3.463 1.291 4.119; H -2.298 0.350 5.085; H -3.985 -0.218 4.926; H -3.733 -1.081 1.240; H -4.427 0.368 2.006; H -4.779 -1.230 2.679; H -3.350 -2.440 4.007; H -1.691 -1.987 4.416; H -2.070 -2.615 2.789; H 3.720 -2.374 -3.708; H 2.444 -1.180 -3.396; H 2.028 -2.883 -3.726; H 2.354 -4.664 -1.993; H 3.370 -4.353 -0.562; H 4.094 -4.313 -2.197; H 4.956 -1.899 -1.833; H 4.392 -2.107 -0.170; H 3.866 -0.687 -1.104; H -2.835 -4.888 -2.874; H -2.442 -4.836 -1.130; H -1.133 -4.953 -2.334; H -2.499 -2.891 -4.316; H -0.775 -3.116 -4.000; H -1.519 -1.509 -3.783; H -3.417 -1.291 -1.816; H -3.873 -2.793 -0.978; H -4.133 -2.654 -2.721; H 1.075 0.322 -2.535; H 2.783 0.877 -2.212; H -0.606 0.183 -2.699; H -2.411 0.446 -2.720; H 2.273 2.019 2.042; H 0.515 2.211 1.591; H -1.166 2.072 1.427; H -2.922 1.588 1.534; H 2.735 -2.249 0.932; H 0.931 -2.324 1.190; H -2.459 -2.680 0.424; H -0.750 -2.464 1.026; H -0.224 3.485 -0.669; H -0.228 -1.186 3.344; H 0.452 -2.298 -2.675"}}}, "run_times": ["r²SCAN single point on a molecule, to choose its spin, in VASP (109 atoms): 135 s on 32 vCPUs (AMD EPYC).", "rev-vdW-DF2 relaxation of a crystal and its cell in VASP (218 atoms): 3,611 s on 32 vCPUs (AMD EPYC).", "single points on a crystal, up to r²SCAN+rVV10, in VASP (218 atoms): 985 s on 32 vCPUs (AMD EPYC).", "single points on a crystal, up to PBE0, in VASP (218 atoms): 5,880 s on 32 vCPUs (AMD EPYC).", "rev-vdW-DF2 single point on a molecule in its crystal's shape, in VASP (109 atoms): 180 s on 32 vCPUs (AMD EPYC).", "a search of a molecule's shapes, with the learned potential OrbMol-v2 (109 atoms): 1,172 s on 8 vCPUs (Intel Xeon).", "rev-vdW-DF2 relaxation of a molecule in VASP, 2 runs (109 atoms): 1,375 to 2,780 s each on 32 vCPUs (Intel Xeon).", "single points on a molecule, up to r²SCAN+rVV10, in VASP (109 atoms): 661 s on 32 vCPUs (AMD EPYC).", "single points on a molecule, up to PBE0, in VASP (109 atoms): 562 s on 32 vCPUs (AMD EPYC)."]}